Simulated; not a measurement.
{"material": "amorphous Bi₄₄Ge₅Te₅₁ oxide", "nominal_atomic_percent": {"Bi": 15.83, "Ge": 1.8, "O": 64.03, "Te": 18.35}, "how_its_cells_were_made": "The learned potential PET-MAD-S 1.6 cooled 6 melts of about 101 atoms (starting temperature 3500 to 4200 K) at 77 to 92 K/ps, with its pressure corrected to DFT's, to 45% of their starting temperature, and then to 300 K in a few ps. VASP, in r²SCAN+rVV10 without spin, then relaxed each glass's atoms and volume at 0 K. Springs kept the hot anions from pairing. So fast a quench leaves more disorder than a real glass has, and the composition may really crystallise or unmix.", "cell": "Number 5 of 6. One cell's values scatter about the glass's.", "atoms_in_the_cell": {"Bi": 16, "Ge": 2, "O": 64, "Te": 18}, "structure": {"method": "A learned potential's quench, last relaxed in r²SCAN+rVV10 by our DFT code.", "cubic_cell_side_angstrom": 11.785, "positions_angstrom": {"Bi": [[1.76, 10.42, 10.35], [8.36, 6.84, 4.25], [2.05, 3.62, 1.09], [1.12, 0.57, 6.82], [11.06, 9.68, 4.85], [6.58, 7.5, 7.42], [1.75, 7.07, 3.68], [11.3, 3.59, 4.97], [5.07, 4.45, 7.29], [5.51, 10.41, 9.15], [7.32, 6.39, 0.65], [1.16, 6.69, 11.14], [8.68, 4.63, 8.73], [9.73, 9.83, 0.77], [4.53, 0.63, 1.46], [9.06, 2.05, 2.4]], "Ge": [[2.56, 9.45, 1.45], [5.02, 6.4, 4.2]], "O": [[3.3, 9.19, 9.17], [0.35, 11.74, 8.92], [9.57, 1.24, 9.87], [4.58, 2.14, 6.36], [4.91, 1.55, 11.26], [9.19, 6.21, 7.39], [10.88, 1.78, 6.82], [7.92, 8.77, 0.25], [1.43, 4.36, 4.03], [2.23, 6.73, 9.22], [9.03, 10.81, 5.21], [10.61, 10.53, 10.73], [6.46, 1.69, 1.88], [3.81, 2.51, 2.01], [3.16, 4.78, 6.12], [10.57, 5.73, 5.08], [9.18, 2.2, 4.75], [10.55, 7.83, 11.69], [7.47, 11.44, 9.53], [11.66, 8.95, 8.88], [5.51, 11.32, 6.24], [0.78, 1.47, 4.58], [4.5, 6.7, 7.89], [6.77, 5.48, 8.39], [2.3, 2.5, 10.97], [5.58, 7.64, 0.41], [0.37, 5.91, 1.72], [0.09, 4.54, 7.1], [2.18, 8.46, 0.03], [0.62, 7.84, 5.27], [8.27, 3.09, 7.16], [2.61, 10.69, 5.96], [3.04, 5.54, 11.71], [10.95, 11.78, 2.71], [1.85, 2.56, 8.08], [10.53, 3.75, 2.75], [1.52, 9.04, 2.79], [5.87, 5.01, 11.52], [8.4, 11.67, 0.49], [4.23, 9.41, 1.96], [11.12, 3.13, 9.33], [0.84, 1.89, 1.74], [0.07, 3.84, 11.76], [4.15, 4.36, 9.44], [11.5, 10.69, 6.62], [4.61, 8.99, 6.91], [3.76, 7.58, 4.49], [5.87, 5.86, 5.63], [4.61, 0.48, 3.95], [6.85, 8.81, 5.12], [8.72, 8.88, 3.24], [10.95, 6.16, 9.58], [9.85, 8.2, 5.88], [2.24, 11.06, 0.78], [3.12, 0.13, 9.63], [3.96, 5.09, 3.47], [6.49, 8.61, 9.2], [6.35, 6.66, 3.07], [5.72, 3.15, 4.15], [9.51, 6.48, 2.49], [5.34, 10.37, 11.35], [9.53, 2.63, 0.25], [8.44, 6.27, 10.53], [7.84, 3.86, 2.36]], "Te": [[3.12, 3.71, 4.58], [7.65, 10.17, 4.14], [11.1, 2.15, 11.03], [10.65, 10.55, 8.77], [10.95, 6.77, 6.62], [4.26, 10.1, 5.36], [9.05, 1.5, 6.5], [2.96, 7.87, 7.84], [0.95, 0.47, 2.95], [5.94, 3.49, 2.29], [0.93, 4.05, 8.7], [3.71, 1.92, 9.86], [7.92, 0.96, 10.78], [4.51, 5.88, 10.5], [10.46, 5.17, 1.44], [6.04, 9.36, 0.98], [5.75, 1.28, 5.21], [9.78, 7.56, 9.98]]}}, "density": {"method": "The volume that VASP's r²SCAN+rVV10 gave after the learned potential's quench.", "known_error": "It was 4% from the measured density (root mean square) in 45 oxide glasses and dense films.", "g_per_cm3": 6.91}, "thermal_conductivity": {"method": "Calculated by the harmonic theory of Allen and Feldman, in r²SCAN+rVV10 without spin, by our plane-wave PAW DFT code. That relaxed the cell's atoms again at its volume, to 0.003 eV/Å, and found its force constants by perturbation theory, at 500 eV and Γ. They were interpolated to 4×4×4 wavevectors, with the long-ranged forces of the Born charges. A mode's diffusivity sums its couplings to the others by the heat flux, and we gave that sum's delta function a Gaussian's standard deviation of 0.8 meV, which is four spacings of the lower half of the modes. The modes have Bose–Einstein statistics, and the structure is frozen at every temperature. Anharmonicity, the long free paths of sound waves, any electrons' heat and a film's interfaces are left out.", "known_error": "It usually reads low, and it failed its check on films. For about 55 bulk oxide glasses at room temperature, it gave a median 0.8 of the measured value, and 0.65 to 1.1 for eight in ten. About a quarter of those were measured as diffusivities, which we multiplied by our own heat capacities. For 19 oxide and nitride films the median was 0.8 too, but that range was 0.5 to 1.6, and it predicted the changes between one laboratory's films no better than assuming none. In–Zn and In–Ga–Zn oxides read 0.45 to 0.75, and no oxide of Hf or Zr could be checked. Other temperatures are nearly unchecked, and the cold values can be much lower still, as Si₃N₄'s was at 100 K.", "at_300_k_w_per_m_k": 0.455, "along_x_y_and_z_at_300_k_w_per_m_k": [0.473, 0.463, 0.429], "by_temperature_w_per_m_k": {"100 K": 0.271, "150 K": 0.342, "200 K": 0.392, "250 K": 0.429, "300 K": 0.455, "400 K": 0.489, "500 K": 0.508, "600 K": 0.519}}, "dielectric_response": {"method": "Perturbation theory in r²SCAN+rVV10 by our DFT code, on a shifted 2×2×2 mesh, with the ions' part from the harmonic modes at Γ. One soft mode can dominate that part in a cell.", "known_error": "These weren't themselves checked against measurements. In 356 oxide cells both constants were a median 2% above those of a method in VASP, whose static constant erred by about 25% against measured oxides. That one was 1.6 to 1.8 times too high for five of nine films with much La or Zr, and only 0.4 to 0.6 of the four highest measured constants, those of Nb₂O₅, SrTa₂O₆, LaLuO₃ and a bismuth borate.", "electronic_dielectric_constant": 4.82, "static_dielectric_constant": 24.2, "mean_born_charges_e": {"Bi": 4.43, "Ge": 3.57, "O": -2.33, "Te": 3.94}}, "run_times": ["r²SCAN+rVV10 relaxation, perturbation theory with a field and Allen–Feldman sums in our DFT code (100 atoms): 877 s on 16 vCPUs (AMD EPYC)."]}